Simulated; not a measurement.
{"formula": "Ca2MgPtO6", "space_group": "P2_1/c", "property": "electronic permittivity and Born charges", "method": {"name": "HSE06 perturbation theory, with the ions held, on the structure from r²SCAN, in its magnetic order", "program": "dft", "known_error": "In our tests of HSE06 on 15 magnetic insulators, beside four in which it gave no value or didn't finish, the electronic permittivity was typically 6% from the measured one, and no crystal's mean error was much over 10%, except in two compounds of Eu, whose values were 20 and 51% too high, but no tested crystal had a moment on a 4d or 5d metal."}, "notes": ["HSE06, or a U, can also open a gap in a crystal that is really a metal, and an insulator's response then doesn't apply to it.", "The indices and the reflectance, at normal incidence, hold well below the gap and above the vibrations, and the polarisability is by Clausius and Mossotti's relation. A single permittivity is a mean over directions, and the single index and the reflectance follow from the mean electronic permittivity. The principal indices are listed lowest first, and the birefringence is their spread.", "Tensors have x along a and y in the plane of a and b, and a Born tensor is that of the atom at its site's listed position, with a row for each direction of the field. An element's sites are numbered in the structure's order.", "The structure's stability wasn't tested in HSE06.", "The remaining notes are on the crystal's structure and ground state.", "Without a U, r²SCAN can turn an insulating oxide or halide with moments into a metal.", "The magnetic orders were compared without spin–orbit coupling, which is strong on Pt, and can change which is lowest.", "r²SCAN can give a metal moments that are too large, or that the real one lacks, and can choose the wrong order."], "caution": "Some of these results are doubtful; see the notes after them.", "values": {"electronic_permittivity": 11.7, "refractive_index": 3.42, "principal_refractive_indices": [3.032, 3.428, 3.77], "birefringence": 0.738, "reflectance_below_the_gap": 0.3, "electronic_polarisability_Å3_per_formula_unit": 21.5, "electronic_permittivity_tensor": [[11.3, 0, -0.97], [0, 14.2, 0], [-0.97, 0, 9.64]], "born_charges_e": [{"site": "Ca", "mean": 2.34, "tensor": [[2.47, -0.4, -0.25], [-0.45, 2.24, 0.69], [0.23, 0.49, 2.3]]}, {"site": "Mg", "mean": 3.86, "tensor": [[3.94, -0.88, 0.61], [1.05, 4.33, -0.03], [-0.82, 0.16, 3.3]]}, {"site": "Pt", "mean": 7.55, "tensor": [[7.31, -0.53, -0.32], [-0.13, 7.49, -1.48], [-0.55, -0.07, 7.86]]}, {"site": "O1", "mean": -3.02, "tensor": [[-2.84, -0.16, -0.78], [-0.51, -2.45, 0.45], [-0.68, 0.34, -3.76]]}, {"site": "O2", "mean": -2.57, "tensor": [[-3.12, 0.61, 0.39], [0.91, -2.41, -0.58], [0.39, -0.16, -2.17]]}, {"site": "O3", "mean": -2.46, "tensor": [[-2.14, -1.04, 0.49], [-1.39, -3.29, 0.26], [0.74, 0.46, -1.95]]}]}, "structure": {"cell": {"a": 5.389, "b": 5.566, "c": 9.383, "beta": 125.02}, "sites": [["Ca", "4e", 0.262, 0.0571, 0.7483], ["Mg", "2a", 0, 0, 0], ["Pt", "2d", 0.5, 0, 0.5], ["O", "4e", 0.1639, 0.027, 0.2559], ["O", "4e", 0.2531, 0.6964, 0.0462], ["O", "4e", 0.3576, 0.2105, 0.0497]], "relaxed_in": "r²SCAN", "starting_structure": "a calculated one from the Alexandria database"}, "ground_state": {"method": "r²SCAN", "program": "dft", "energy_above_hull_meV_per_atom": 51, "magnetic_order": "ferromagnetic"}, "notes_on_the_results": {"notes": ["Those differ slightly, which adds to the error of any difference between the runs, and can by itself fail a check.", "The field's first k-mesh was too coarse, so HSE06's response is from a finer one.", "The crystal has no gap in r²SCAN, and a separate run found one of 0.11 eV in HSE06. That gap is without spin–orbit coupling, which could narrow or close it.", "Where the gap without exact exchange is narrow or closed, as it is here, HSE06's electronic permittivity can be far off.", "The remaining notes are on the crystal's structure and ground state.", "By the formula's charges, its Pt has four 5d electrons, and in an octahedron spin–orbit coupling usually leaves such an ion with no moment (J = 0). So the real crystal may well have no moments on Pt, and no order of them. In our tests K₂OsBr₆ and Ba₂YIrO₆ kept their moments even with the coupling, though both are really non-magnetic (Warzanowski et al., doi:10.1103/PhysRevB.108.125120, 2023; and Hammerath et al., arXiv:1707.06027, 2017).", "Spin–orbit coupling takes the ground state's largest spin moment from 0.57 to 0.39 μB."]}, "run_times": {"this_property": ["HSE06 single point (20 atoms, 36 k-points, spin-polarised): 90 s on 16 vCPUs (Intel Xeon).", "HSE06 DFPT permittivity and Born charges with their ground state (20 atoms, 36 k-points, spin-polarised): 95 min on 32 vCPUs (Intel Xeon).", "PBEsol+U single point, 8 runs (20 atoms, spin-polarised): from 13 s (24 k-points, light settings) to 31 s (36 k-points) on 4 vCPUs (Intel Xeon), summing to 2.4 min.", "PBEsol+U single point (20 atoms, 378 k-points, spin-polarised): 35 s on 16 vCPUs (Intel Xeon).", "PBEsol+U search for the lowest filling of the orbitals, 2 runs (20 atoms, 12 k-points, spin-polarised, light settings): 9 to 49 s each on 4 vCPUs (Intel Xeon).", "PBEsol+U single point with band energies, 3 runs (20 atoms, 378 k-points, spin-polarised): from 41 s (bands at 17 k-points) to 57 s (bands at 30 k-points) on 16 vCPUs (Intel Xeon), summing to 2.5 min.", "HSE06 DFPT permittivity and Born charges with their ground state (20 atoms, 168 k-points, further k-points of its own for the field's response, spin-polarised): 3.8 h on 32 vCPUs (Intel Xeon).", "Together these used 173 vCPU-hours."]}}